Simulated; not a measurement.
{"title": "On bare MgO(100), one Mg atom takes 2 Cl and then 1 PMe₃", "sort": "ligand addition", "process": "A model of a step in thermal atomic layer etching. Materials and reagents are varied systematically, so this pair needn't be a known or workable etch.", "surface": "bare MgO(100). The reacting atom is one of the top Mg atoms, chosen for its low coordination. It starts with 5 O as neighbours.", "notation": "Each energy is that of its equation's right side less the left, so it's negative where energy is released. What isn't in square brackets is a gas. PMe₃ is trimethylphosphine.", "series": [{"series": "On oxides, a metal atom takes 2 Cl and then 1 PMe₃", "what_changes": "the surface", "here": "bare MgO(100)"}, {"series": "On the (100) face of a rock-salt oxide, a metal atom takes 2 Cl and then 1 PMe₃", "what_changes": "the compound", "here": "MgO"}, {"series": "On bare MgO(100), one Mg atom takes 2 Cl and then 1 of a neutral base", "what_changes": "the ligand", "here": "PMe₃"}, {"series": "On bare MgO(100), one Mg atom takes 2 Cl and then one PMe₃ after another", "what_changes": "their number", "here": 1}], "method": {"slab": "The slab was cut from the bulk crystal, with 3 planes, of which the lowest is held. Its back is bare and relaxed. For this record DFT relaxed all but the 32 held atoms of the slab's 96 (Mg₄₈O₄₈), in a periodic cell of 11.87 by 11.87 Å at 90° (1.41 nm²) that is 25 Å high.", "dft": "Plane-wave PAW DFT in our DFT code, with a cutoff of 570 eV (around which the plane waves fade out), the Γ point alone, Gaussian smearing of 0.02 eV and a dipole correction. Each gas is one molecule in a box, at the same cutoff. Structures were converged on r²SCAN+rVV10's own forces, to 0.03 eV/Å unless a doubt says otherwise, by our optimiser, in which a learned potential only chooses the next point. Each energy is then a single point with a search for lower electronic states, magnetic ones included. The values in HSE06-D3(BJ), rev-vdW-DF2, RPBE and ωB97M-V are such single points on r²SCAN+rVV10's structures, and not those methods' own minima or saddles. RPBE has no dispersion term, so can put a state that dispersion binds, as it does a large adsorbed molecule, far too high.", "search": "Each changed surface was searched with the potential PET-MAD-S 1.6, learned from r²SCAN without spin, with D3(BJ) added, in 528 to 768 relaxations from random starts, short hot dynamics, ligands placed anew, hops of anions and hops of protons. Only forms in which every ligand is whole and bonded to the reacting atom, and no other metal atom has moved by over 1.6 Å, were counted. Those counts include a deeper search, from new starts and with more moves of anions, for the surface with 2 Cl on its Mg atom and 2 H on its O atoms, the surface with 2 Cl and 1 PMe₃ on its Mg atom and 2 H on its O atoms and the surface without its Mg atom and with 2 H in its place. Some of its starts had the Cl and OH where other ligands' searches had put them. The vacancy was also searched without the limit on moves, which gained 0.1 eV at most. Molecules' shapes and spins were searched with the learned potential OrbMol-v2. DFT relaxed the lowest one or few of each, and its own lowest is given. A lower form may exist.", "crystal": "The bulk crystal is MgO in the space group Fm-3m, relaxed in r²SCAN+rVV10, with a 8×8×8 mesh of k-points."}, "known_errors": ["This sort of step hasn't been checked against measurements on surfaces.", "A search with twice the effort and another seed led DFT to a form of one of the changed surfaces over 0.1 eV lower in 11 of 46 repeated cases (by up to 1.33 eV). Those repeats were made without any deeper search. On halides, slabs with 1.5 to 2.1 times the atoms changed 12 cases' energies by 0.076 eV on average (2.1% of their mean size), and by at most 0.22. VASP, on the same structures and where it found the same total moments, changed 26 cases' energies by 0.035 eV on average (1.3% of their mean size), and by at most 0.18. A finer k-mesh changed 24 cases' energies by 0.007 eV on average (0.2% of their mean size), and by at most 0.08.", "With two or more ligands on the atom, one search alone can miss a far lower form. ", "Molecules and crystals passed our check of the changes between like cases, against measured or tabulated enthalpies, which include the vibrations that these energies lack. r²SCAN+rVV10's mean errors, with their shares of the enthalpies' mean size, were 0.17 eV (5%) for 19 sublimations of halides, 0.10 eV (9%) for 13 gaseous dimers and adducts, 0.31 eV (33%) for 9 gas reactions that each exchange two to four F for Cl (half of it from InF₃ alone) and 0.33 eV (35%) for 4 reactions that form gaseous acetylacetonates. In the first two groups its values mostly lie above the enthalpies. On r²SCAN+rVV10's structures the four shares were 4, 8, 50 and 52% in HSE06-D3(BJ); 11, 10, 39 and 46% in rev-vdW-DF2; 43, 42, 41 and 53% in RPBE; 4, 5, 35 and 24% in ωB97M-V.", "Energies are electronic ones, extrapolated to no smearing, with no zero-point, thermal or entropy terms and no spin–orbit coupling. They hold for this slab and coverage, and the slab's size wasn't varied for this case.", "These are differences between minima. No barrier was calculated, nor any decomposition of the ligands, and each gas is the one written molecule, though some would condense or form larger ones."], "values": [{"quantity": "energy to take up the last ligand", "definition": "[the surface with 2 Cl on its Mg atom and 2 H on its O atoms] + PMe₃ → [the surface with 2 Cl and 1 PMe₃ on its Mg atom and 2 H on its O atoms]", "eV": {"r²SCAN+rVV10": -0.89, "HSE06-D3(BJ)": -1.1, "rev-vdW-DF2": -0.74, "RPBE": 0.1, "ωB97M-V": -0.91}, "agreement": "The 4 methods with dispersion agree on the sign, and span 0.36 eV, or 40% of r²SCAN+rVV10's value. RPBE, without dispersion, has the opposite sign to r²SCAN+rVV10."}, {"quantity": "energy for the atom to leave with its ligands", "definition": "[the surface with 2 Cl and 1 PMe₃ on its Mg atom and 2 H on its O atoms] → [the surface without its Mg atom and with 2 H in its place] + MgCl₂(PMe₃)", "eV": {"r²SCAN+rVV10": 3.13, "HSE06-D3(BJ)": 3.72, "rev-vdW-DF2": 2.7, "RPBE": 1.16, "ωB97M-V": 3.15}, "agreement": "The 4 methods with dispersion agree on the sign, and span 1.02 eV, or 33% of r²SCAN+rVV10's value. RPBE, without dispersion, has the same sign as r²SCAN+rVV10."}, {"quantity": "energy of the whole removal from this site", "definition": "[the starting surface] + 2 HCl + PMe₃ → [the surface without its Mg atom and with 2 H in its place] + MgCl₂(PMe₃)", "eV": {"r²SCAN+rVV10": -0.13, "HSE06-D3(BJ)": 0.06, "rev-vdW-DF2": -0.02, "RPBE": -0.08, "ωB97M-V": -0.01}, "agreement": "The 4 methods with dispersion disagree on the sign, and span 0.19 eV, or 146% of r²SCAN+rVV10's value. RPBE, without dispersion, has the same sign as r²SCAN+rVV10."}, {"quantity": "energy of the whole removal from the bulk crystal", "definition": "[one Mg atom's share of the bulk crystal] + 2 HCl + PMe₃ → MgCl₂(PMe₃) + H₂O", "eV": {"r²SCAN+rVV10": 0.32, "HSE06-D3(BJ)": 0.42, "rev-vdW-DF2": 0.24, "RPBE": -0.3, "ωB97M-V": 0.37}, "agreement": "The 4 methods with dispersion agree on the sign, and span 0.18 eV, or 56% of r²SCAN+rVV10's value. RPBE, without dispersion, has the opposite sign to r²SCAN+rVV10."}], "notes": ["In the search for the surface with 2 Cl on its Mg atom and 2 H on its O atoms, the learned potential met a form 0.20 eV below its own lowest, in which a ligand was no longer bonded to the reacting atom, and which DFT didn't calculate. That form was passed over, so the state may be metastable.", "In the search for the surface with 2 Cl and 1 PMe₃ on its Mg atom and 2 H on its O atoms, the learned potential met a form 0.39 eV below its own lowest, in which a ligand was no longer bonded to the reacting atom, and which DFT didn't calculate. That form was passed over, so the state may be metastable."], "states": {"about": "All of these are r²SCAN+rVV10's, unless a key names another method. An atom's number is its place in the cell, and a bonded neighbour is any atom within about 1.3 times the sum of the covalent radii. A slab's gap and edges are those of the whole thin slab at its k-points, surface states and underside included, so they aren't the material's own. Where a molecule has no bound empty level, its LUMO is a state of its box. The dipole is the whole cell's, and is positive where its positive end is on top. Numbers differ from state to state. Positions are those of the reacting atom, its ligands and their bonded neighbours, or of the atoms around a vacancy, with the vacuum along +z.", "each": [{"state": "the starting surface", "formula": "Mg₄₈O₄₈", "bonded_neighbours_Å": {"Mg74": "O58 2.08, O90 2.10, O89 2.10, O85 2.10, O86 2.10"}, "bonds_that_tie_it_to_the_surface_Å": {"Mg74": [2.08, 2.1, 2.1, 2.1, 2.1]}, "bader_charges_e": {"Mg74": 1.74}, "gap_eV": {"r²SCAN+rVV10": 4.09, "HSE06-D3(BJ)": 4.89}, "band_edges_from_the_vacuum_eV": {"r²SCAN+rVV10": {"highest_filled": -5.45, "lowest_empty": -1.36}, "HSE06-D3(BJ)": {"highest_filled": -6.1, "lowest_empty": -1.22}}, "dipole_e_Å": 0.0, "positions_Å": "O58 5.91 2.96 8.12; Mg74 5.91 2.96 10.20; O85 4.43 1.48 10.24; O86 4.43 4.44 10.24; O89 7.40 1.48 10.24; O90 7.40 4.44 10.24"}, {"state": "the surface with 2 Cl on its Mg atom and 2 H on its O atoms", "formula": "Mg₄₈H₂O₄₈Cl₂", "bonded_neighbours_Å": {"Mg74": "O89 1.98, O85 1.99, Cl99 2.37, Cl100 2.37", "H97": "O90 0.98", "H98": "O86 0.98"}, "bonds_that_tie_it_to_the_surface_Å": {"Mg74": [1.98, 1.99]}, "ligands'_bonds_to_metal_atoms_Å": ["Cl: Cl99–Mg74 2.37", "Cl: Cl100–Mg73 2.51, Cl100–Mg74 2.37"], "rise_from_its_starting_place_Å": 1.2, "bader_charges_e": {"Mg74": 1.72, "Cl99": -0.81, "Cl100": -0.89, "sum over the ligands": -1.69}, "gap_eV": {"r²SCAN+rVV10": 4.16, "HSE06-D3(BJ)": 4.97}, "dipole_e_Å": -0.8}, {"state": "the surface with 2 Cl and 1 PMe₃ on its Mg atom and 2 H on its O atoms", "formula": "Mg₄₈PC₃H₁₁O₄₈Cl₂", "other_starts_relaxed_by_dft_lie_higher_by_eV": [0.01], "bonded_neighbours_Å": {"Mg74": "O86 2.00, O85 2.02, Cl99 2.50, Cl97 2.52, P101 2.99", "H98": "O89 0.98", "H100": "O90 0.98"}, "bonds_that_tie_it_to_the_surface_Å": {"Mg74": [2.0, 2.02]}, "ligands'_bonds_to_metal_atoms_Å": ["Cl: Cl97–Mg74 2.52, Cl97–Mg75 2.70", "Cl: Cl99–Mg73 2.80, Cl99–Mg74 2.50", "PMe₃: P101–Mg70 2.98, P101–Mg74 2.99"], "rise_from_its_starting_place_Å": 1.13, "bader_charges_e": {"Mg74": 1.74, "Cl97": -0.84, "Cl99": -0.84, "P101": 1.53, "sum over the ligands": -1.7}, "gap_eV": {"r²SCAN+rVV10": 4.16, "HSE06-D3(BJ)": 4.95}, "band_edges_from_the_vacuum_eV": {"r²SCAN+rVV10": {"highest_filled": -5.81, "lowest_empty": -1.65}, "HSE06-D3(BJ)": {"highest_filled": -6.51, "lowest_empty": -1.56}}, "dipole_e_Å": -0.28, "positions_Å": "Mg70 2.83 2.96 10.17; Mg73 5.84 -0.05 10.30; Mg74 5.17 2.97 11.33; Mg75 5.83 5.97 10.32; O85 4.36 1.47 10.25; O86 4.34 4.44 10.25; O89 7.60 1.44 10.30; O90 7.60 4.47 10.31; Cl97 6.05 4.84 12.76; H98 7.28 1.50 11.23; Cl99 6.13 1.18 12.80; H100 7.28 4.44 11.24; P101 2.81 2.58 13.13; C102 1.08 3.16 13.36; C103 3.58 3.19 14.67; C104 2.61 0.79 13.48; H105 0.99 4.21 13.08; H106 0.75 3.02 14.39; H107 0.42 2.57 12.71; H108 3.64 4.28 14.64; H109 3.01 2.87 15.54; H110 4.60 2.80 14.73; H111 1.95 0.35 12.73; H112 3.58 0.30 13.45; H113 2.16 0.64 14.47"}, {"state": "PMe₃", "formula": "PC₃H₉", "bader_charges_e": {"P1": 1.6}}, {"state": "the surface without its Mg atom and with 2 H in its place", "formula": "Mg₄₇H₂O₄₈", "other_starts_relaxed_by_dft_lie_higher_by_eV": [0.28], "bonded_neighbours_Å": {"H96": "O84 0.97", "H97": "O89 0.97", "O89": "H97 0.97, Mg78 2.12, Mg42 2.19, Mg74 2.20, Mg77 2.20", "O84": "H96 0.97, Mg69 2.12, Mg37 2.19, Mg70 2.20, Mg73 2.20", "O58": "Mg10 2.01, Mg42 2.04, Mg37 2.04, Mg38 2.06, Mg41 2.06", "O88": "Mg76 2.01, Mg73 2.05, Mg77 2.05, Mg41 2.10", "O85": "Mg71 2.01, Mg70 2.05, Mg74 2.05, Mg38 2.10"}, "gap_eV": {"r²SCAN+rVV10": 3.96, "HSE06-D3(BJ)": 4.78}, "dipole_e_Å": 0.04, "positions_Å": "O58 5.91 2.96 8.05; O84 4.41 1.46 10.28; O85 4.33 4.55 10.27; O88 7.50 1.37 10.27; O89 7.42 4.46 10.28; H96 5.07 2.12 10.54; H97 6.75 3.80 10.54"}, {"state": "MgCl₂(PMe₃)", "formula": "MgPC₃H₉Cl₂", "bonded_neighbours_Å": {"Mg1": "Cl3 2.21, Cl2 2.22, P4 2.58"}, "bader_charges_e": {"Mg1": 1.69, "Cl2": -0.87, "Cl3": -0.87, "P4": 1.55}, "homo_lumo_gap_eV": {"r²SCAN+rVV10": 5.65, "HSE06-D3(BJ)": 6.32}, "positions_Å": "Mg1 7.09 8.87 8.49; Cl2 6.65 8.34 10.61; Cl3 6.28 9.48 6.53; P4 9.66 8.62 8.55; C5 10.40 9.75 9.78; C6 10.16 6.98 9.15; C7 10.67 8.88 7.05; H8 9.89 9.61 10.73; H9 11.47 9.55 9.90; H10 10.26 10.78 9.47; H11 9.87 6.22 8.43; H12 9.65 6.78 10.09; H13 11.24 6.93 9.31; H14 11.73 8.74 7.26; H15 10.36 8.17 6.28; H16 10.50 9.88 6.67"}, {"state": "HCl", "formula": "HCl", "bonded_neighbours_Å": {"H1": "Cl2 1.28"}, "bader_charges_e": {"H1": 0.29, "Cl2": -0.29}}, {"state": "H₂O", "formula": "H₂O", "bonded_neighbours_Å": {"H1": "O2 0.96"}, "bader_charges_e": {"H1": 0.57, "O2": -1.14}}]}, "run_times": ["r²SCAN+rVV10 relaxation in our DFT code, with the learned potential PET-MAD choosing the steps, 8 runs (96 to 113 atoms): 30 to 123 s each on 16 vCPUs (AMD EPYC, Intel Xeon).", "r²SCAN+rVV10 single point in our DFT code, with a search for lower electronic states, 8 runs (96 to 113 atoms): 42 to 91 s each on 16 vCPUs (AMD EPYC, Intel Xeon).", "search for low forms with the learned potential PET-MAD and D3(BJ), 17 runs (97 to 124 atoms): 858 to 2,909 s each on 16 vCPUs (AMD EPYC, Intel Xeon).", "search for low forms with the learned potential PET-MAD and D3(BJ) (96 atoms): 1,757 s on 32 vCPUs (AMD EPYC).", "rev-vdW-DF2 single point in our DFT code, with a search for lower electronic states, 5 runs (96 to 113 atoms): 24 to 119 s each on 16 vCPUs (AMD EPYC, Intel Xeon, Intel Xeon 6975P-C).", "RPBE single point in our DFT code, with a search for lower electronic states, 5 runs (96 to 113 atoms): 19 to 72 s each on 16 vCPUs (AMD EPYC, Intel Xeon).", "HSE06-D3(BJ) single point in our DFT code, with a search for lower electronic states, 2 runs (96 to 113 atoms): 13 to 16 s each on one H100.", "ωB97M-V single point in our DFT code, with a search for lower electronic states, 3 runs (96 to 97 atoms): 21 to 29 s each on one H200.", "HSE06-D3(BJ) single point in our DFT code, with a search for lower electronic states (100 atoms): 380 s on 16 vCPUs (Intel Xeon).", "ωB97M-V single point in our DFT code, with a search for lower electronic states (100 atoms): 949 s on 16 vCPUs (AMD EPYC).", "ωB97M-V single point in our DFT code, with a search for lower electronic states (113 atoms): 30 s on one H100.", "search for a molecule's low forms with the learned potential OrbMol-v2, 4 runs (2 to 16 atoms): 8 to 32 s each on 8 vCPUs (AMD EPYC).", "r²SCAN+rVV10 relaxation of a molecule in our DFT code, with the learned potential OrbMol-v2 choosing the steps, 4 runs (2 to 16 atoms): 13 to 27 s each on 16 vCPUs (AMD EPYC).", "r²SCAN+rVV10 single point of a molecule in our DFT code, with a search for lower electronic states, 4 runs (2 to 16 atoms): 32 to 104 s each on 8 vCPUs (AMD EPYC, AMD EPYC 9755).", "rev-vdW-DF2 single point of a molecule in our DFT code, with a search for lower electronic states, 4 runs (2 to 16 atoms): 18 to 81 s each on 8 vCPUs (AMD EPYC, Intel Xeon).", "RPBE single point of a molecule in our DFT code, with a search for lower electronic states, 4 runs (2 to 16 atoms): 9 to 34 s each on 8 vCPUs (AMD EPYC, AMD EPYC 9755).", "HSE06-D3(BJ) single point of a molecule in our DFT code, with a search for lower electronic states, 3 runs (2 to 13 atoms): 17 to 32 s each on 8 vCPUs (AMD EPYC).", "ωB97M-V single point of a molecule in our DFT code, with a search for lower electronic states, 3 runs (2 to 13 atoms): 60 to 83 s each on 8 vCPUs (AMD EPYC).", "HSE06-D3(BJ) single point in our DFT code, with a search for lower electronic states, 2 runs (97 atoms): 15 to 19 s each on one H200.", "HSE06-D3(BJ) single point of a molecule in our DFT code, with a search for lower electronic states (16 atoms): 38 s on 16 vCPUs (AMD EPYC).", "ωB97M-V single point of a molecule in our DFT code, with a search for lower electronic states (16 atoms): 291 s on 16 vCPUs (Intel Xeon).", "r²SCAN+rVV10 single point of the bulk crystal in our DFT code, with a search for lower electronic states (2 atoms): 5 s on 16 vCPUs (AMD EPYC).", "rev-vdW-DF2 single point of the bulk crystal in our DFT code, with a search for lower electronic states (2 atoms): 4 s on 16 vCPUs (AMD EPYC).", "RPBE single point of the bulk crystal in our DFT code, with a search for lower electronic states (2 atoms): 4 s on 16 vCPUs (AMD EPYC).", "HSE06-D3(BJ) single point of the bulk crystal in our DFT code, with a search for lower electronic states (2 atoms): 14 s on one H200.", "ωB97M-V single point of the bulk crystal in our DFT code, with a search for lower electronic states (2 atoms): 16 s on one H100."]}